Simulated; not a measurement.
{"series": "recombinative desorption, as the site's atoms change (reaction: F* + H* → HF(g); crystal: Si; face: (001)-2×1; cover of the other sites: H; site: neighbouring atoms of two dimers in one row)", "what_changes": "the site's atoms", "about": "These values are gathered from the members' own records, and the series may have further members that aren't given here. A pair of members is compared in the methods that have both. The methods disagree on it if two put it in opposite orders, each by more than any stated margin, and it's otherwise too close to tell if one is within that margin. Signs are counted likewise. A percentage is null where the mean size is within the margin. Agreement between methods doesn't show that they're right.", "quantities": [{"quantity": "the barrier from the lowest earlier minimum on the surface to the saddle, in eV", "methods_and_checks": [{"for": ["at neighbouring atoms of two dimers in one row (Si–F and Ge–H)"], "about": "Plane-wave PAW DFT on slabs in VASP 6.6.1, with no zero-point terms. A learned potential proposed the structures, r²SCAN+rVV10 converged them, and any other method is a single point on those. This sort of step missed our check against measurements. Against 6 measured barriers to the desorption of H₂ from Si, Ge and diamond, and of HCl and HBr from Ge, with zero-point terms added and the lowest of our mechanisms for each, r²SCAN+rVV10 was off by 0.33 eV on average (15% of their mean size), and too high in 4. On the same structures the error was 0.34 eV (15%) in HSE06-D3(BJ), 0.43 eV (19%) in rev-vdW-DF2, 0.49 eV (21%) in RPBE. Of 8 differences over 0.3 eV between those cases, r²SCAN+rVV10 had the right sign in 8, and was off by 0.63 eV (39%) on average. Most of the references rest on desorption peaks with an assumed prefactor, and are uncertain by about 15%. The largest misses, on diamond, are each for one mechanism. These checks, and any counts of repeated searches, are from calculations in our DFT code, another code. On our DFT code's structures for 81 cases, VASP's barriers and energies differed from that code's by a mean 0.016 eV in r²SCAN+rVV10 (1.4% of their mean size), by 0.009 eV or less in HSE06-D3(BJ) and RPBE (under 1%), and by 0.031 eV in rev-vdW-DF2 (3%). In the 38 quickest of 64 cases that were repeated whole, r²SCAN+rVV10's values differed by a median 0.013 eV (1%). But three of those searches ended with another path or site, and had values up to fourfold, or 1.5 eV, apart. RPBE has no dispersion term, so can put a state that dispersion binds, as it does a large adsorbed molecule, far too high. The methods' agreement is therefore also counted without it. A value “on a cluster” is a hybrid's on the slab, corrected to the named method on a cluster that is cut from it, and so isn't independent of that hybrid's."}, {"for": ["at neighbouring atoms of two dimers in one row (Si–F and Si–H)"], "about": "Plane-wave PAW DFT on slabs in VASP 6.6.1, with no zero-point terms. A learned potential proposed the structures, r²SCAN+rVV10 converged them, and any other method is a single point on those. This sort of step missed our check against measurements. Against 6 measured barriers to the desorption of H₂ from Si, Ge and diamond, and of HCl and HBr from Ge, with zero-point terms added and the lowest of our mechanisms for each, r²SCAN+rVV10 was off by 0.33 eV on average (15% of their mean size), and too high in 4. On the same structures the error was 0.34 eV (15%) in HSE06-D3(BJ), 0.43 eV (19%) in rev-vdW-DF2, 0.49 eV (21%) in RPBE. Of 8 differences over 0.3 eV between those cases, r²SCAN+rVV10 had the right sign in 8, and was off by 0.63 eV (39%) on average. Most of the references rest on desorption peaks with an assumed prefactor, and are uncertain by about 15%. The largest misses, on diamond, are each for one mechanism. These checks, and any counts of repeated searches, are from calculations in our DFT code, another code. On our DFT code's structures for 81 cases, VASP's barriers and energies differed from that code's by a mean 0.016 eV in r²SCAN+rVV10 (1.4% of their mean size), by 0.009 eV or less in HSE06-D3(BJ) and RPBE (under 1%), and by 0.031 eV in rev-vdW-DF2 (3%). In the 38 quickest of 64 cases that were repeated whole, r²SCAN+rVV10's values differed by a median 0.013 eV (1%). But three of those searches ended with another path or site, and had values up to fourfold, or 1.5 eV, apart. RPBE has no dispersion term, so can put a state that dispersion binds, as it does a large adsorbed molecule, far too high. The methods' agreement is therefore also counted without it."}], "members": [{"member": "at neighbouring atoms of two dimers in one row (Si–F and Ge–H)", "note": "Its own record lists a doubt. Its saddle is very loose, or another motion's.", "r²SCAN+rVV10": 2.78, "HSE06-D3(BJ)": 2.65, "rev-vdW-DF2": 2.44, "RPBE": 2.36, "ωB97M-V on a cluster": 2.89}, {"member": "at neighbouring atoms of two dimers in one row (Si–F and Si–H)", "note": "Its own record lists a doubt. Its saddle is very loose, or another motion's.", "r²SCAN+rVV10": 3.22, "HSE06-D3(BJ)": 3.04, "rev-vdW-DF2": 2.89, "RPBE": 2.81}], "agreement": {"margin": 0.03, "all methods but RPBE and ωB97M-V on a cluster": {"on_each_member's_sign": {"agree": 2, "disagree": 0}, "on_each_pair's_order": {"agree": 1, "disagree": 0}}, "all methods": {"on_each_member's_sign": {"agree": 2, "disagree": 0}, "on_each_pair's_order": {"agree": 1, "disagree": 0}}, "HSE06-D3(BJ) against r²SCAN+rVV10": {"on_each_member's_sign": {"agree": 2, "disagree": 0}, "on_each_pair's_order": {"agree": 1, "disagree": 0}, "mean_difference": -0.155, "mean_absolute_difference_as_percent_of_the_mean_size": 5.2, "mean_absolute_difference_in_changes_between_members_as_percent_of_their_mean_size": 11.4}, "rev-vdW-DF2 against r²SCAN+rVV10": {"on_each_member's_sign": {"agree": 2, "disagree": 0}, "on_each_pair's_order": {"agree": 1, "disagree": 0}, "mean_difference": -0.335, "mean_absolute_difference_as_percent_of_the_mean_size": 11.2, "mean_absolute_difference_in_changes_between_members_as_percent_of_their_mean_size": 2.3}, "RPBE against r²SCAN+rVV10": {"on_each_member's_sign": {"agree": 2, "disagree": 0}, "on_each_pair's_order": {"agree": 1, "disagree": 0}, "mean_difference": -0.415, "mean_absolute_difference_as_percent_of_the_mean_size": 13.8, "mean_absolute_difference_in_changes_between_members_as_percent_of_their_mean_size": 2.3}}}, {"quantity": "the largest rise on the whole way from the reactants to the products, any desorption included, in eV", "methods_and_checks": [{"for": ["at neighbouring atoms of two dimers in one row (Si–F and Ge–H)"], "about": "Plane-wave PAW DFT on slabs in VASP 6.6.1, with no zero-point terms. A learned potential proposed the structures, r²SCAN+rVV10 converged them, and any other method is a single point on those. This sort of step missed our check against measurements. Against 6 measured barriers to the desorption of H₂ from Si, Ge and diamond, and of HCl and HBr from Ge, with zero-point terms added and the lowest of our mechanisms for each, r²SCAN+rVV10 was off by 0.33 eV on average (15% of their mean size), and too high in 4. On the same structures the error was 0.34 eV (15%) in HSE06-D3(BJ), 0.43 eV (19%) in rev-vdW-DF2, 0.49 eV (21%) in RPBE. Of 8 differences over 0.3 eV between those cases, r²SCAN+rVV10 had the right sign in 8, and was off by 0.63 eV (39%) on average. Most of the references rest on desorption peaks with an assumed prefactor, and are uncertain by about 15%. The largest misses, on diamond, are each for one mechanism. These checks, and any counts of repeated searches, are from calculations in our DFT code, another code. On our DFT code's structures for 81 cases, VASP's barriers and energies differed from that code's by a mean 0.016 eV in r²SCAN+rVV10 (1.4% of their mean size), by 0.009 eV or less in HSE06-D3(BJ) and RPBE (under 1%), and by 0.031 eV in rev-vdW-DF2 (3%). In the 38 quickest of 64 cases that were repeated whole, r²SCAN+rVV10's values differed by a median 0.013 eV (1%). But three of those searches ended with another path or site, and had values up to fourfold, or 1.5 eV, apart. RPBE has no dispersion term, so can put a state that dispersion binds, as it does a large adsorbed molecule, far too high. The methods' agreement is therefore also counted without it. A value “on a cluster” is a hybrid's on the slab, corrected to the named method on a cluster that is cut from it, and so isn't independent of that hybrid's."}, {"for": ["at neighbouring atoms of two dimers in one row (Si–F and Si–H)"], "about": "Plane-wave PAW DFT on slabs in VASP 6.6.1, with no zero-point terms. A learned potential proposed the structures, r²SCAN+rVV10 converged them, and any other method is a single point on those. This sort of step missed our check against measurements. Against 6 measured barriers to the desorption of H₂ from Si, Ge and diamond, and of HCl and HBr from Ge, with zero-point terms added and the lowest of our mechanisms for each, r²SCAN+rVV10 was off by 0.33 eV on average (15% of their mean size), and too high in 4. On the same structures the error was 0.34 eV (15%) in HSE06-D3(BJ), 0.43 eV (19%) in rev-vdW-DF2, 0.49 eV (21%) in RPBE. Of 8 differences over 0.3 eV between those cases, r²SCAN+rVV10 had the right sign in 8, and was off by 0.63 eV (39%) on average. Most of the references rest on desorption peaks with an assumed prefactor, and are uncertain by about 15%. The largest misses, on diamond, are each for one mechanism. These checks, and any counts of repeated searches, are from calculations in our DFT code, another code. On our DFT code's structures for 81 cases, VASP's barriers and energies differed from that code's by a mean 0.016 eV in r²SCAN+rVV10 (1.4% of their mean size), by 0.009 eV or less in HSE06-D3(BJ) and RPBE (under 1%), and by 0.031 eV in rev-vdW-DF2 (3%). In the 38 quickest of 64 cases that were repeated whole, r²SCAN+rVV10's values differed by a median 0.013 eV (1%). But three of those searches ended with another path or site, and had values up to fourfold, or 1.5 eV, apart. RPBE has no dispersion term, so can put a state that dispersion binds, as it does a large adsorbed molecule, far too high. The methods' agreement is therefore also counted without it."}], "members": [{"member": "at neighbouring atoms of two dimers in one row (Si–F and Ge–H)", "note": "Its own record lists a doubt.", "r²SCAN+rVV10": 3.03, "HSE06-D3(BJ)": 2.9, "rev-vdW-DF2": 2.88, "RPBE": 2.61}, {"member": "at neighbouring atoms of two dimers in one row (Si–F and Si–H)", "note": "Its own record lists a doubt.", "r²SCAN+rVV10": 3.34, "HSE06-D3(BJ)": 3.17, "rev-vdW-DF2": 3.22, "RPBE": 2.95}], "agreement": {"margin": 0.03, "all methods but RPBE": {"on_each_member's_sign": {"agree": 2, "disagree": 0}, "on_each_pair's_order": {"agree": 1, "disagree": 0}}, "all methods": {"on_each_member's_sign": {"agree": 2, "disagree": 0}, "on_each_pair's_order": {"agree": 1, "disagree": 0}}, "HSE06-D3(BJ) against r²SCAN+rVV10": {"on_each_member's_sign": {"agree": 2, "disagree": 0}, "on_each_pair's_order": {"agree": 1, "disagree": 0}, "mean_difference": -0.15, "mean_absolute_difference_as_percent_of_the_mean_size": 4.7, "mean_absolute_difference_in_changes_between_members_as_percent_of_their_mean_size": 12.9}, "rev-vdW-DF2 against r²SCAN+rVV10": {"on_each_member's_sign": {"agree": 2, "disagree": 0}, "on_each_pair's_order": {"agree": 1, "disagree": 0}, "mean_difference": -0.135, "mean_absolute_difference_as_percent_of_the_mean_size": 4.2, "mean_absolute_difference_in_changes_between_members_as_percent_of_their_mean_size": 9.7}, "RPBE against r²SCAN+rVV10": {"on_each_member's_sign": {"agree": 2, "disagree": 0}, "on_each_pair's_order": {"agree": 1, "disagree": 0}, "mean_difference": -0.405, "mean_absolute_difference_as_percent_of_the_mean_size": 12.7, "mean_absolute_difference_in_changes_between_members_as_percent_of_their_mean_size": 9.7}}}, {"quantity": "the reaction energy, in eV", "methods_and_checks": [{"for": ["at neighbouring atoms of two dimers in one row (Si–F and Ge–H)"], "about": "Plane-wave PAW DFT on slabs in VASP 6.6.1, with no zero-point terms. A learned potential proposed the structures, r²SCAN+rVV10 converged them, and any other method is a single point on those. This sort of step missed our check against measurements. Against 6 measured barriers to the desorption of H₂ from Si, Ge and diamond, and of HCl and HBr from Ge, with zero-point terms added and the lowest of our mechanisms for each, r²SCAN+rVV10 was off by 0.33 eV on average (15% of their mean size), and too high in 4. On the same structures the error was 0.34 eV (15%) in HSE06-D3(BJ), 0.43 eV (19%) in rev-vdW-DF2, 0.49 eV (21%) in RPBE. Of 8 differences over 0.3 eV between those cases, r²SCAN+rVV10 had the right sign in 8, and was off by 0.63 eV (39%) on average. Most of the references rest on desorption peaks with an assumed prefactor, and are uncertain by about 15%. The largest misses, on diamond, are each for one mechanism. These checks, and any counts of repeated searches, are from calculations in our DFT code, another code. On our DFT code's structures for 81 cases, VASP's barriers and energies differed from that code's by a mean 0.016 eV in r²SCAN+rVV10 (1.4% of their mean size), by 0.009 eV or less in HSE06-D3(BJ) and RPBE (under 1%), and by 0.031 eV in rev-vdW-DF2 (3%). In the 38 quickest of 64 cases that were repeated whole, r²SCAN+rVV10's values differed by a median 0.013 eV (1%). But three of those searches ended with another path or site, and had values up to fourfold, or 1.5 eV, apart. RPBE has no dispersion term, so can put a state that dispersion binds, as it does a large adsorbed molecule, far too high. The methods' agreement is therefore also counted without it. A value “on a cluster” is a hybrid's on the slab, corrected to the named method on a cluster that is cut from it, and so isn't independent of that hybrid's."}, {"for": ["at neighbouring atoms of two dimers in one row (Si–F and Si–H)"], "about": "Plane-wave PAW DFT on slabs in VASP 6.6.1, with no zero-point terms. A learned potential proposed the structures, r²SCAN+rVV10 converged them, and any other method is a single point on those. This sort of step missed our check against measurements. Against 6 measured barriers to the desorption of H₂ from Si, Ge and diamond, and of HCl and HBr from Ge, with zero-point terms added and the lowest of our mechanisms for each, r²SCAN+rVV10 was off by 0.33 eV on average (15% of their mean size), and too high in 4. On the same structures the error was 0.34 eV (15%) in HSE06-D3(BJ), 0.43 eV (19%) in rev-vdW-DF2, 0.49 eV (21%) in RPBE. Of 8 differences over 0.3 eV between those cases, r²SCAN+rVV10 had the right sign in 8, and was off by 0.63 eV (39%) on average. Most of the references rest on desorption peaks with an assumed prefactor, and are uncertain by about 15%. The largest misses, on diamond, are each for one mechanism. These checks, and any counts of repeated searches, are from calculations in our DFT code, another code. On our DFT code's structures for 81 cases, VASP's barriers and energies differed from that code's by a mean 0.016 eV in r²SCAN+rVV10 (1.4% of their mean size), by 0.009 eV or less in HSE06-D3(BJ) and RPBE (under 1%), and by 0.031 eV in rev-vdW-DF2 (3%). In the 38 quickest of 64 cases that were repeated whole, r²SCAN+rVV10's values differed by a median 0.013 eV (1%). But three of those searches ended with another path or site, and had values up to fourfold, or 1.5 eV, apart. RPBE has no dispersion term, so can put a state that dispersion binds, as it does a large adsorbed molecule, far too high. The methods' agreement is therefore also counted without it."}], "members": [{"member": "at neighbouring atoms of two dimers in one row (Si–F and Ge–H)", "note": "Its own record lists a doubt.", "r²SCAN+rVV10": 3.03, "HSE06-D3(BJ)": 2.9, "rev-vdW-DF2": 2.88, "RPBE": 2.61}, {"member": "at neighbouring atoms of two dimers in one row (Si–F and Si–H)", "note": "Its own record lists a doubt.", "r²SCAN+rVV10": 3.34, "HSE06-D3(BJ)": 3.17, "rev-vdW-DF2": 3.22, "RPBE": 2.95}], "agreement": {"margin": 0.03, "all methods but RPBE": {"on_each_member's_sign": {"agree": 2, "disagree": 0}, "on_each_pair's_order": {"agree": 1, "disagree": 0}}, "all methods": {"on_each_member's_sign": {"agree": 2, "disagree": 0}, "on_each_pair's_order": {"agree": 1, "disagree": 0}}, "HSE06-D3(BJ) against r²SCAN+rVV10": {"on_each_member's_sign": {"agree": 2, "disagree": 0}, "on_each_pair's_order": {"agree": 1, "disagree": 0}, "mean_difference": -0.15, "mean_absolute_difference_as_percent_of_the_mean_size": 4.7, "mean_absolute_difference_in_changes_between_members_as_percent_of_their_mean_size": 12.9}, "rev-vdW-DF2 against r²SCAN+rVV10": {"on_each_member's_sign": {"agree": 2, "disagree": 0}, "on_each_pair's_order": {"agree": 1, "disagree": 0}, "mean_difference": -0.135, "mean_absolute_difference_as_percent_of_the_mean_size": 4.2, "mean_absolute_difference_in_changes_between_members_as_percent_of_their_mean_size": 9.7}, "RPBE against r²SCAN+rVV10": {"on_each_member's_sign": {"agree": 2, "disagree": 0}, "on_each_pair's_order": {"agree": 1, "disagree": 0}, "mean_difference": -0.405, "mean_absolute_difference_as_percent_of_the_mean_size": 12.7, "mean_absolute_difference_in_changes_between_members_as_percent_of_their_mean_size": 9.7}}}]}